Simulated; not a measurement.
{"series": "AlN with 8 X on cation sites and 8 Si on cation sites, in a cell of 48 formula units, as a film at 0% strain", "what_changes": "the element X", "about": "These values are gathered from the members' own records, and the series may have further members that aren't given here. A pair of members is compared in the methods that have both. The methods disagree on it if two put it in opposite orders, each by more than any stated margin, and it's otherwise too close to tell if one is within that margin. Signs are counted likewise. A percentage is null where the mean size is within the margin. Agreement between methods doesn't show that they're right.", "quantities": [{"quantity": "the wurtzite phase's gap, in eV", "methods_and_checks": ["DFT, from structures that the learned potential PET-MAD proposed. Each semilocal functional has its own relaxations, and any other method is a single point on those of r²SCAN+rVV10. A film is a bulk cell, strained from its own composition's stress-free wurtzite phase. The gap counts a defect's level. The nearest checks against measurements follow. The HSE06 gap, against AlScN, AlBN, AlYN and ZnMgO films: 12% off on 13 values (mark 10%); the changes are 39% off; 7 of 8 go the right way. This missed our marks."], "members": [{"member": "Mg", "r²SCAN+rVV10": 3.49, "r²SCAN": 3.49, "PBEsol": 2.83, "LDA": 3.07, "HSE06": 4.3}, {"member": "Ca", "r²SCAN+rVV10": 2.91, "r²SCAN": 2.92, "PBEsol": 2.36, "LDA": 2.57, "HSE06": 3.68}, {"member": "Zn", "r²SCAN+rVV10": 3.09, "r²SCAN": 3.1, "PBEsol": 2.51, "LDA": 2.76, "HSE06": 3.97}], "agreement": {"margin": 0.03, "all methods": {"on_each_member's_sign": {"agree": 3, "disagree": 0}, "on_each_pair's_order": {"agree": 3, "disagree": 0}}, "r²SCAN against r²SCAN+rVV10": {"on_each_member's_sign": {"agree": 3, "disagree": 0}, "on_each_pair's_order": {"agree": 3, "disagree": 0}, "mean_difference": 0.00667, "mean_absolute_difference_as_percent_of_the_mean_size": 0.2, "mean_absolute_difference_in_changes_between_members_as_percent_of_their_mean_size": 1.7}, "PBEsol against r²SCAN+rVV10": {"on_each_member's_sign": {"agree": 3, "disagree": 0}, "on_each_pair's_order": {"agree": 3, "disagree": 0}, "mean_difference": -0.597, "mean_absolute_difference_as_percent_of_the_mean_size": 18.9, "mean_absolute_difference_in_changes_between_members_as_percent_of_their_mean_size": 19.0}, "LDA against r²SCAN+rVV10": {"on_each_member's_sign": {"agree": 3, "disagree": 0}, "on_each_pair's_order": {"agree": 3, "disagree": 0}, "mean_difference": -0.363, "mean_absolute_difference_as_percent_of_the_mean_size": 11.5, "mean_absolute_difference_in_changes_between_members_as_percent_of_their_mean_size": 15.5}, "HSE06 against r²SCAN+rVV10": {"on_each_member's_sign": {"agree": 3, "disagree": 0}, "on_each_pair's_order": {"agree": 3, "disagree": 0}, "mean_difference": 0.82, "mean_absolute_difference_as_percent_of_the_mean_size": 25.9, "mean_absolute_difference_in_changes_between_members_as_percent_of_their_mean_size": 19.0}}}, {"quantity": "the barrier to uniform reversal by the layered hexagonal structure, in meV per formula unit", "methods_and_checks": ["DFT, from structures that the learned potential PET-MAD proposed. Each semilocal functional has its own relaxations, and any other method is a single point on those of r²SCAN+rVV10. A film is a bulk cell, strained from its own composition's stress-free wurtzite phase. A barrier is its top over the starting state, so it leaves out the larger climb from any lower structure on the way. Barriers have no measured values. The nearest checks against measurements follow, for r²SCAN+rVV10. The steepest slope of a uniform reversal's energy against its polarisation, in stress-free cells, against alloy films' coercive fields: 4.0 times as large on 9 values (mark 50%). This missed our marks. In clamped AlScN it's 6 times. Films switch by nuclei and moving walls. That slope's relative changes, against those of coercive fields: the changes are 39% off; 12 of 14 go the right way. This met our marks."], "members": [{"member": "Mg", "r²SCAN+rVV10": 433.4, "r²SCAN": 438.6, "PBEsol": 395.2, "LDA": 400.7, "HSE06": 432.1}, {"member": "Ca", "r²SCAN+rVV10": 484.5, "r²SCAN": 485.5, "PBEsol": 438.3, "LDA": 445.4, "HSE06": 483.9}, {"member": "Zn", "r²SCAN+rVV10": 509.4, "r²SCAN": 511.0, "PBEsol": 470.0, "LDA": 483.9, "HSE06": 510.2}], "agreement": {"margin": 2.0, "all methods": {"on_each_member's_sign": {"agree": 3, "disagree": 0}, "on_each_pair's_order": {"agree": 3, "disagree": 0}}, "r²SCAN against r²SCAN+rVV10": {"on_each_member's_sign": {"agree": 3, "disagree": 0}, "on_each_pair's_order": {"agree": 3, "disagree": 0}, "mean_difference": 2.6, "mean_absolute_difference_as_percent_of_the_mean_size": 0.5, "mean_absolute_difference_in_changes_between_members_as_percent_of_their_mean_size": 5.5}, "PBEsol against r²SCAN+rVV10": {"on_each_member's_sign": {"agree": 3, "disagree": 0}, "on_each_pair's_order": {"agree": 3, "disagree": 0}, "mean_difference": -41.3, "mean_absolute_difference_as_percent_of_the_mean_size": 8.7, "mean_absolute_difference_in_changes_between_members_as_percent_of_their_mean_size": 10.5}, "LDA against r²SCAN+rVV10": {"on_each_member's_sign": {"agree": 3, "disagree": 0}, "on_each_pair's_order": {"agree": 3, "disagree": 0}, "mean_difference": -32.4, "mean_absolute_difference_as_percent_of_the_mean_size": 6.8, "mean_absolute_difference_in_changes_between_members_as_percent_of_their_mean_size": 17.9}, "HSE06 against r²SCAN+rVV10": {"on_each_member's_sign": {"agree": 3, "disagree": 0}, "on_each_pair's_order": {"agree": 3, "disagree": 0}, "mean_difference": -0.367, "mean_absolute_difference_as_percent_of_the_mean_size": 0.2, "mean_absolute_difference_in_changes_between_members_as_percent_of_their_mean_size": 2.8}}}, {"quantity": "the barrier on the lowest free path found, in meV per formula unit", "methods_and_checks": ["DFT, from structures that the learned potential PET-MAD proposed. Each semilocal functional has its own relaxations, and any other method is a single point on those of r²SCAN+rVV10. A film is a bulk cell, strained from its own composition's stress-free wurtzite phase. A barrier is its top over the starting state, so it leaves out the larger climb from any lower structure on the way. On a free path the rows of atoms needn't reverse in step, so its barrier depends on the cell's size. The main method is r²SCAN+rVV10. The other methods have only the saddle that is highest in the main one. Barriers have no measured values. The nearest checks against measurements follow, for r²SCAN+rVV10. The steepest slope of a uniform reversal's energy against its polarisation, in stress-free cells, against alloy films' coercive fields: 4.0 times as large on 9 values (mark 50%). This missed our marks. In clamped AlScN it's 6 times. Films switch by nuclei and moving walls. That slope's relative changes, against those of coercive fields: the changes are 39% off; 12 of 14 go the right way. This met our marks."], "members": [{"member": "Mg", "r²SCAN+rVV10": 87.0, "r²SCAN": 84.2, "PBEsol": 84.8, "LDA": 87.6, "HSE06": 85.5}, {"member": "Ca", "r²SCAN+rVV10": 64.9, "r²SCAN": 63.0, "PBEsol": 63.6, "LDA": 65.0, "HSE06": 64.4}, {"member": "Zn", "r²SCAN+rVV10": 93.0, "r²SCAN": 89.6, "PBEsol": 90.6, "LDA": 94.0, "HSE06": 90.6}], "agreement": {"margin": 2.0, "all methods": {"on_each_member's_sign": {"agree": 3, "disagree": 0}, "on_each_pair's_order": {"agree": 3, "disagree": 0}}, "r²SCAN against r²SCAN+rVV10": {"on_each_member's_sign": {"agree": 3, "disagree": 0}, "on_each_pair's_order": {"agree": 3, "disagree": 0}, "mean_difference": -2.7, "mean_absolute_difference_as_percent_of_the_mean_size": 3.3, "mean_absolute_difference_in_changes_between_members_as_percent_of_their_mean_size": 5.3}, "PBEsol against r²SCAN+rVV10": {"on_each_member's_sign": {"agree": 3, "disagree": 0}, "on_each_pair's_order": {"agree": 3, "disagree": 0}, "mean_difference": -1.97, "mean_absolute_difference_as_percent_of_the_mean_size": 2.4, "mean_absolute_difference_in_changes_between_members_as_percent_of_their_mean_size": 3.9}, "LDA against r²SCAN+rVV10": {"on_each_member's_sign": {"agree": 3, "disagree": 0}, "on_each_pair's_order": {"agree": 3, "disagree": 0}, "mean_difference": 0.567, "mean_absolute_difference_as_percent_of_the_mean_size": 0.7, "mean_absolute_difference_in_changes_between_members_as_percent_of_their_mean_size": 3.2}, "HSE06 against r²SCAN+rVV10": {"on_each_member's_sign": {"agree": 3, "disagree": 0}, "on_each_pair's_order": {"agree": 3, "disagree": 0}, "mean_difference": -1.47, "mean_absolute_difference_as_percent_of_the_mean_size": 1.8, "mean_absolute_difference_in_changes_between_members_as_percent_of_their_mean_size": 6.8}}}, {"quantity": "the polarisation that reverses by the layered hexagonal structure, in μC/cm²", "methods_and_checks": ["DFT, from structures that the learned potential PET-MAD proposed. Each semilocal functional has its own relaxations, and any other method is a single point on those of r²SCAN+rVV10. A film is a bulk cell, strained from its own composition's stress-free wurtzite phase. The nearest checks against measurements follow, for r²SCAN+rVV10. The polarisation, against the remanent one of AlScN, AlBN, AlYN, AlGdN, GaScN and ZnMgO films: 7% off on 15 values (mark 10%); the changes are 37% off; 6 of 6 go the right way. This met our marks."], "members": [{"member": "Mg", "r²SCAN+rVV10": 134.4, "r²SCAN": 134.2, "PBEsol": 133.3, "LDA": 135.5}, {"member": "Ca", "r²SCAN+rVV10": 127.5, "r²SCAN": 127.1, "PBEsol": 126.6, "LDA": 128.6}, {"member": "Zn", "r²SCAN+rVV10": 138.2, "r²SCAN": 137.7, "PBEsol": 137.4, "LDA": 139.8}], "agreement": {"margin": 0.3, "all methods": {"on_each_member's_sign": {"agree": 3, "disagree": 0}, "on_each_pair's_order": {"agree": 3, "disagree": 0}}, "r²SCAN against r²SCAN+rVV10": {"on_each_member's_sign": {"agree": 3, "disagree": 0}, "on_each_pair's_order": {"agree": 3, "disagree": 0}, "mean_difference": -0.367, "mean_absolute_difference_as_percent_of_the_mean_size": 0.3, "mean_absolute_difference_in_changes_between_members_as_percent_of_their_mean_size": 2.8}, "PBEsol against r²SCAN+rVV10": {"on_each_member's_sign": {"agree": 3, "disagree": 0}, "on_each_pair's_order": {"agree": 3, "disagree": 0}, "mean_difference": -0.933, "mean_absolute_difference_as_percent_of_the_mean_size": 0.7, "mean_absolute_difference_in_changes_between_members_as_percent_of_their_mean_size": 2.8}, "LDA against r²SCAN+rVV10": {"on_each_member's_sign": {"agree": 3, "disagree": 0}, "on_each_pair's_order": {"agree": 3, "disagree": 0}, "mean_difference": 1.27, "mean_absolute_difference_as_percent_of_the_mean_size": 0.9, "mean_absolute_difference_in_changes_between_members_as_percent_of_their_mean_size": 4.7}}}]}